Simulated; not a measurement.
{"formula": "Li2Th(AsO4)2", "space_group": "P2_1/c", "property": "relaxed structure and formation energy", "method": {"name": "r²SCAN", "program": "our DFT code", "known_error": "On oxides and halides in our tests, it missed measured formation enthalpies by 0.07 eV per atom and volumes by 1% on average. Its competing phases and elements may have used any of our builds. Put on one zero, their energies agreed within 0.13 meV per atom in nine of ten, but about one magnetic run in fifty ended in another state."}, "notes": ["The values with spin–orbit coupling rest on a further run, with no atom moved. All the others leave it out. In our tests on ThN and ThTe, the coupling raised the formation energy by 0.01 eV per atom in our DFT code, but by 0.06 and 0.03 in VASP.", "The hull is built from a list of measured and predicted phases of these elements, in the same method. Most of those were relaxed by a learned potential and then loosely by DFT, which in a few left the potential's cell as it was.", "In our tests the cohesive energies of Th to Cm missed by up to 1 eV per atom.", "A label such as Li1 counts that element's sites, in the structure's order.", "The formation energy is relative to bcc Li, fcc Th, black As (not its usual form) and O₂ molecules.", "Our list of phases has no other structure of this formula, so none was compared.", "Thorium has no stable isotope, so this crystal is radioactive.", "The gap in r²SCAN is typically 20 to 30% too narrow, by our tests."], "structure": {"cell": {"a": 9.069, "b": 13.746, "c": 5.65, "beta": 106.06}, "sites": [["Li", "4e", 0.1047, 0.2473, 0.413], ["Li", "4e", 0.2354, 0.0652, 0.7108], ["Th", "4e", 0.3742, 0.6347, 0.5676], ["As", "4e", 0.1387, 0.6224, 0.9082], ["As", "4e", 0.3737, 0.1337, 0.2753], ["O", "4e", 0.047, 0.1473, 0.6373], ["O", "4e", 0.1867, 0.5485, 0.704], ["O", "4e", 0.2033, 0.1853, 0.2047], ["O", "4e", 0.2171, 0.5754, 0.192], ["O", "4e", 0.2298, 0.7254, 0.8497], ["O", "4e", 0.3965, 0.0549, 0.0526], ["O", "4e", 0.4225, 0.0916, 0.5669], ["O", "4e", 0.5096, 0.2149, 0.2369]], "relaxed_in": "r²SCAN", "before_relaxation": {"source": "a measured one from the Crystallography Open Database", "space_group": "P2_1/c", "cell": {"a": 9.184, "b": 13.747, "c": 5.635, "beta": 106.5}, "sites": [["Li", "4e", 0.107, 0.2425, 0.416], ["Li", "4e", 0.211, 0.07, 0.688], ["Th", "4e", 0.3854, 0.6333, 0.568], ["As", "4e", 0.1477, 0.6284, 0.9103], ["As", "4e", 0.3719, 0.1312, 0.2742], ["O", "4e", 0.0324, 0.1601, 0.6351], ["O", "4e", 0.1691, 0.5567, 0.682], ["O", "4e", 0.197, 0.1741, 0.1982], ["O", "4e", 0.2222, 0.5783, 0.1882], ["O", "4e", 0.2558, 0.7231, 0.8558], ["O", "4e", 0.3981, 0.0501, 0.0632], ["O", "4e", 0.4322, 0.087, 0.565], ["O", "4e", 0.4928, 0.2179, 0.2216]]}}, "values": {"formation_energy_eV_per_atom": -2.31, "energy_above_hull_meV_per_atom": 1, "cohesive_energy_eV_per_atom": 5.2, "band_gap_eV": 5.04, "gap_is_direct": true, "least_direct_gap_eV": 5.04, "density_g_per_cm3": 5.14, "volume_Å3_per_atom": 13.02, "magnetic_order": "none", "formation_energy_with_spin_orbit_eV_per_atom": -2.309, "band_gap_with_spin_orbit_eV": 5.03, "least_direct_gap_with_spin_orbit_eV": 5.03, "dimensions_of_bonding": 3, "is_polar": false, "nearest_neighbours_Å": {"As–O": 1.65, "Li–O": 1.87, "Th–O": 2.35}, "neighbours": {"Li1": "4 O at 1.87 to 2.09 Å [LiO₄, with angles of 85 to 152°]", "Li2": "4 O at 1.94 to 2.11 Å [LiO₄, with angles of 86 to 125°]", "Th": "9 O at 2.35 to 2.64 Å", "As1 and As2": "4 O at 1.65 to 1.72 Å [AsO₄ tetrahedron, angles 95 to 117°]", "O1": "1 As at 1.67 Å and 3 Li (1 at 1.99, 1 at 2.03 and 1 at 2.09 Å)", "O2": "1 As at 1.68 Å and 1 Th at 2.37 Å", "O3": "1 As at 1.65 Å and 2 Li at 1.87 and 1.89 Å", "O4 and O7": "1 As at 1.69 Å, 1 Li at 1.94 to 2.11 Å and 1 Th at 2.35 to 2.43 Å", "O5 and O8": "1 As at 1.72 Å and 2 Th at 2.44 to 2.64 Å", "O6": "1 As at 1.71 Å, 1 Li at 2.08 Å and 2 Th at 2.60 and 2.62 Å"}, "shortest_distances_of_other_pairs_Å": {"Li–Li": 2.83, "Li–Th": 3.43}, "lowest_mixture_of_other_formulas": [{"formula": "Th4(As2O7)(AsO4)4", "space_group": "Pmc2_1", "share_of_atoms": 0.564, "formation_energy_eV_per_atom": -2.388, "structure_is_by_analogy": true}, {"formula": "Li3AsO4", "space_group": "Pmn2_1", "share_of_atoms": 0.41, "formation_energy_eV_per_atom": -2.087, "structure_is_from": "the Materials Project"}, {"formula": "ThO2", "space_group": "Fm-3m", "share_of_atoms": 0.026, "formation_energy_eV_per_atom": -4.194, "structure_is_from": "the Materials Project"}], "energy_above_that_mixture_meV_per_atom": 1}, "measured": ["Measured at an unlisted temperature: a = 9.184 Å, b = 13.747 Å, c = 5.635 Å and β = 106.50° (Yu et al., Inorganic Chemistry, 2014; COD 4341198). The relaxed volume is 0.8% smaller. In the measured cell, the relaxed fractional coordinates put every atom within 0.24 Å of its measured place. One Li atom's 4 nearest O in the measured crystal lie at a mean of 2.18 Å, and in the relaxed one the same atoms lie at a mean of 2.03 Å. Either the calculation or the measurement may be at fault, since published coordinates are often much less sure than the cell.", "Measured: volume 13.12 Å³/atom (293 K, diffraction)."], "notes_on_the_results": {"notes": ["DFT reaches this structure both by itself and after a learned potential has taken the relaxation's first steps. No distortion of lower symmetry was looked for, except any that an order of spins or orbitals brings, so the crystal may be unstable against one.", "Through its 4 O, Li1 shares edges with 2 Li, and corners with 2 Li (Li–O–Li 99 to 102°) and 4 As. Through its 4 O, Li2 shares edges with 2 Th, and corners with 2 Li (Li–O–Li 99 to 102°) and 4 As. Through its 9 O, Th shares edges with 2 Li, 3 Th and 2 As, and corners with 5 As. Through its 4 O, As1 shares an edge with 1 Th, and corners with 4 Li and 2 Th. Through its 4 O, As2 shares an edge with 1 Th, and corners with 4 Li and 3 Th.", "The relaxed crystal is itself among the listed phases, one from the Materials Project, and the Materials Project or the COD lists a sample in its space group.", "No moments survive from a start with parallel spins.", "The band gap is direct, at Γ."]}, "run_times": {"relaxation_and_ground_state": ["The learned potential PET-MAD, first guess at the structure, which DFT may not use (52 atoms): 24 s on 4 vCPUs (AMD EPYC).", "Our DFT code, r²SCAN single point, 3 runs (52 atoms): from 19 s (16 k-points, spin-polarised) to 24 s (64 k-points) on 16 vCPUs (AMD EPYC), summing to 63 s.", "Our DFT code, r²SCAN single point (52 atoms, 12 k-points): 22 s on 4 vCPUs (AMD EPYC).", "Our DFT code, r²SCAN relaxation, 2 runs (52 atoms): 25 s (16 k-points, 6 steps) and 27 s (12 k-points, 8 steps) on 16 vCPUs (AMD EPYC).", "Our DFT code, r²SCAN single point with band energies, 2 runs (52 atoms, 16 k-points): 16 s (bands at 7 k-points) and 44 s (bands at 92 k-points) on 16 vCPUs (AMD EPYC).", "Our DFT code, r²SCAN+SOC single point with band energies (52 atoms, 12 k-points, bands at 12 k-points): 60 s on 16 vCPUs (AMD EPYC).", "Together these used 66 vCPU-minutes."]}}